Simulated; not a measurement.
{"formula": "BiAsTe3", "space_group": "P2_1/m", "property": "band gap under pressure", "method": {"name": "r²SCAN+rVV10, from cells of slightly less and more volume with the shape and atoms relaxed, at 0 K", "program": "dft", "known_error": "In our tests of r²SCAN on nine mostly stiff crystals without moments, the gap's dE/d ln V was on average 1.0 eV from the measured one and its dE/dP 7 meV per GPa, though a soft crystal's error per GPa can be many times that."}, "notes": ["The remaining notes are on the crystal's structure and ground state.", "The ground state's two gaps alone don't show whether spin–orbit coupling has inverted the bands.", "Without spin–orbit coupling, the gap in r²SCAN+rVV10 of a compound of Pb, Bi or Po can be far wider than the real one, as it is in PbTe and Bi₂Te₃.", "With spin–orbit coupling a gap in r²SCAN+rVV10 is usually too narrow, unless the bands are inverted, so it needn't be nearer the real one than the gap without."], "caution": "Some of these results are doubtful; see the notes after them.", "structure": {"cell": {"a": 7.166, "b": 4.177, "c": 11.136, "beta": 99.86}, "sites": [["Bi", "2e", 0.1469, 0.25, 0.1446], ["As", "2e", 0.2701, 0.25, 0.4955], ["Te", "2e", 0.5454, 0.25, 0.3511], ["Te", "2e", 0.7371, 0.25, 0.0292], ["Te", "2e", 0.9538, 0.25, 0.6544]], "relaxed_in": "r²SCAN+rVV10", "starting_structure": "a calculated one from the Alexandria database"}, "values": {"gap_slope_with_pressure_meV_per_GPa": -55.9, "gap_slope_with_log_volume_eV": 1.62, "least_direct_gap_slope_with_log_volume_eV": 1.67, "hydrostatic_bulk_modulus_GPa": 28.9}, "ground_state": {"method": "r²SCAN+rVV10", "program": "dft", "energy_above_hull_meV_per_atom": 56, "band_gap_eV": 0.66, "band_gap_with_spin_orbit_eV": 0.28, "magnetic_order": "none"}, "notes_on_the_results": {"notes": ["With 2% less and more volume (steps of 0.02 in ln V), and the shape and atoms relaxed, the pressure changes by +0.62 and −0.54 GPa, which is a bulk modulus of 28.9 GPa. Each 1% of volume changes a by 0.43%, b by 0.24% and c by 0.37%, and the angles too.", "The r²SCAN+rVV10 gap changes by −33 meV when squeezed and by +32 meV when stretched, so dE/d ln V is 1.62 eV and dE/dP is −55.9 meV per GPa.", "The least direct gap changes by −34 meV when squeezed and by +33 meV when stretched, so its dE/d ln V is 1.67 eV and its dE/dP is −57.8 meV per GPa.", "Spin–orbit coupling more than halves the gap in r²SCAN+rVV10, so these values, which leave it out, may be far off."]}, "run_times": {"this_property": ["r²SCAN+rVV10 relaxation in a fixed cell, 9 runs (10 atoms, 126 k-points): from 9 s (3 steps) to 27 s (7 steps) on 16 vCPUs, summing to 3.0 min.", "r²SCAN+rVV10 single point with band energies, 3 runs (10 atoms, bands at 49 k-points): from 7 s to 9 s (both of those: 72 k-points) on 16 vCPUs (AMD EPYC), summing to 24 s.", "Together these used 54 vCPU-minutes."]}}